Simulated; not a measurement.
{"formula": "Rb2Co2O3", "space_group": "Pnma", "property": "lattice thermal conductivity", "of": {"temperature_K": 300}, "method": {"name": "harmonic phonons by finite displacements in r²SCAN+U", "program": "Our DFT code for the forces and phonopy 4.13 for the interpolation, with our own scripts for the force constants and sums", "known_error": "In our tests of r²SCAN, 11 of 136 crystals with a measured structure had an imaginary mode, and in 7 crystals whose lowest mode was at 20i to 73i cm⁻¹, VASP's lay within 9 cm⁻¹ of it."}, "notes": ["The remaining notes are on the crystal's structure and ground state.", "In our tests on oxides, the gap in r²SCAN with a U missed measured ones by 0.5 eV on average, and was about as often too wide as too narrow.", "r²SCAN+U can choose the wrong magnetic order, or give one to a crystal that really has none."], "caution": "Some of these results are doubtful; see the notes after them.", "values": {"conductivity_W_per_m_K": null}, "structure": {"cell": {"a": 11.846, "b": 6.072, "c": 7.937}, "sites": [["Rb", "4c", 0.0607, 0.25, 0.1232], ["Rb", "4c", 0.38, 0.25, 0.9985], ["Co", "4c", 0.1473, 0.25, 0.7251], ["Co", "4c", 0.2674, 0.25, 0.4053], ["O", "4c", 0.1236, 0.25, 0.4862], ["O", "8d", 0.1448, -0.0103, 0.8385]], "relaxed_in": "r²SCAN+U (U = 2.3 eV on Co)", "starting_structure": "a measured one from the Crystallography Open Database"}, "ground_state": {"method": "r²SCAN+U", "program": "our DFT code", "energy_above_hull_meV_per_atom": 17, "magnetic_order": "ferrimagnetic"}, "notes_on_the_results": {"notes": ["No conductivity was calculated, since the Boltzmann equation needs every phonon to be real.", "There are imaginary modes at 8 of the 8 wavevectors that were calculated. The lowest calculated mode is 151i cm⁻¹ at Γ. It has 72% of its kinetic energy on O and 27% on Co. O moves furthest. So the crystal would distort at 0 K, unless zero-point motion prevents it. Heat can make such a structure stable, which harmonic phonons can't show.", "The remaining notes are on the crystal's structure and ground state.", "Learned potentials relaxed some other structures of this formula and put them higher, and DFT didn't calculate them, so one may still be lower.", "Its opposed Co moments are equal, as in an antiferromagnet, and it counts as ferrimagnetic only because no symmetry relates their sites."]}, "run_times": {"this_property": ["Our DFT code, r²SCAN+U single point, 110 runs (spin-polarised): from 58 s (28 atoms, 64 k-points) to 12 min (56 atoms, 32 k-points) on 16 vCPUs, summing to 8.8 h.", "Our DFT code, PBEsol+U single point, 2 runs (28 atoms, 16 k-points, spin-polarised): 50 to 58 s each on 4 vCPUs (Intel Xeon).", "Our DFT code, PBEsol+U single point (28 atoms, 72 k-points, spin-polarised): 41 s on 16 vCPUs (Intel Xeon).", "Our DFT code, PBEsol+U search for the lowest filling of the orbitals (28 atoms, 4 k-points, spin-polarised, light settings): 98 s on 4 vCPUs (Intel Xeon).", "Our DFT code, PBEsol+U relaxation (28 atoms, 16 k-points, spin-polarised, 8 steps): 14 s on 16 vCPUs (AMD EPYC).", "Our DFT code, PBEsol+U single point with band energies, 2 runs (28 atoms, 72 k-points, spin-polarised): 24 s (bands at 59 k-points) and 31 s (bands at 9 k-points) on 16 vCPUs.", "Our DFT code, PBEsol+U DFPT permittivity and Born charges with their ground state (28 atoms, 36 k-points, 144-point k-mesh for the field's response in a reduced basis, spin-polarised): 6.0 min on 16 vCPUs (AMD EPYC).", "phonopy, phonon spectrum and thermal properties from given force constants (28 atoms): 8 s on 4 vCPUs (AMD EPYC).", "phonopy, phonon density of states from given force constants (28 atoms): 4 s on 4 vCPUs (AMD EPYC).", "Together these used 143 vCPU-hours."]}}